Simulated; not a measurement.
{"material": "amorphous Hf₇₅Si₂₅ oxynitride with 50% N", "nominal_atomic_percent": {"Hf": 28.85, "N": 30.77, "O": 30.77, "Si": 9.62}, "how_its_cells_were_made": "The learned potential PET-MAD-S 1.6 cooled 6 melts of about 104 atoms (starting temperature 4400 to 4500 K) at 96 to 99 K/ps, with its pressure corrected to DFT's, to 45% of their starting temperature, and then to 300 K in a few ps. VASP, in r²SCAN+rVV10 without spin, then relaxed each glass's atoms and volume at 0 K. Springs kept the hot anions from pairing. So fast a quench leaves more disorder than a real glass has, and the composition may really crystallise or unmix.", "cell": "Number 2 of 6. One cell's values scatter about the glass's.", "atoms_in_the_cell": {"Hf": 30, "N": 32, "O": 32, "Si": 10}, "structure": {"method": "A learned potential's quench, last relaxed in r²SCAN+rVV10 by our DFT code.", "cubic_cell_side_angstrom": 10.948, "positions_angstrom": {"Hf": [[0.93, 1.3, 8.99], [1.33, 4.64, 1.59], [10.66, 8.07, 5.19], [8.09, 9.0, 6.6], [10.13, 7.29, 2.07], [1.59, 2.17, 3.54], [0.52, 0.22, 5.73], [2.88, 6.86, 7.14], [0.88, 6.22, 9.93], [0.45, 4.13, 7.46], [5.45, 7.6, 8.78], [3.0, 3.64, 9.56], [3.35, 10.29, 8.9], [6.36, 0.77, 10.75], [6.62, 3.72, 8.31], [4.28, 5.06, 4.16], [0.17, 10.39, 2.68], [9.96, 3.9, 10.74], [0.18, 9.15, 8.1], [3.41, 10.4, 5.28], [8.79, 5.19, 5.31], [8.92, 1.25, 8.61], [6.12, 0.29, 7.72], [3.64, 2.27, 6.71], [9.3, 2.26, 3.0], [8.57, 6.03, 8.33], [6.44, 2.85, 4.63], [2.46, 8.03, 3.32], [7.91, 10.18, 3.24], [5.53, 8.05, 1.39]], "N": [[10.35, 5.15, 8.93], [2.65, 1.58, 10.17], [1.94, 0.82, 2.1], [4.2, 0.27, 6.98], [8.09, 4.48, 7.06], [8.04, 4.26, 9.92], [1.58, 10.64, 7.72], [9.66, 8.97, 3.44], [8.24, 10.62, 10.47], [9.27, 0.45, 1.97], [2.34, 1.35, 5.3], [10.74, 1.23, 4.12], [0.8, 6.71, 3.68], [0.71, 8.21, 9.87], [3.75, 4.34, 0.69], [10.64, 5.67, 0.85], [1.33, 9.71, 4.48], [2.16, 5.43, 8.46], [0.03, 4.73, 5.54], [1.99, 2.77, 7.88], [6.98, 1.78, 9.03], [6.44, 5.15, 4.32], [10.1, 1.82, 10.41], [1.05, 8.59, 1.82], [4.05, 6.59, 2.48], [6.11, 2.75, 0.49], [2.59, 10.02, 10.84], [8.98, 7.08, 6.25], [10.1, 9.68, 6.32], [5.25, 10.67, 9.52], [6.47, 5.08, 1.49], [2.2, 4.23, 3.5]], "O": [[9.05, 8.21, 0.64], [4.93, 3.32, 3.0], [6.68, 8.35, 10.58], [3.5, 8.4, 5.09], [0.03, 10.4, 0.44], [4.79, 6.53, 7.22], [2.18, 6.34, 0.58], [2.69, 5.78, 5.37], [7.38, 1.25, 3.63], [3.51, 8.36, 8.46], [6.22, 2.17, 6.52], [1.0, 7.71, 6.8], [10.41, 2.28, 7.65], [8.42, 3.33, 4.48], [0.09, 3.16, 2.22], [4.42, 0.71, 1.18], [4.6, 3.45, 8.37], [8.77, 5.95, 3.17], [4.45, 3.54, 5.41], [6.28, 10.13, 1.88], [10.3, 10.77, 8.89], [4.6, 6.98, 10.81], [7.22, 9.61, 4.96], [6.63, 6.0, 8.85], [1.18, 3.9, 10.62], [8.08, 0.03, 7.27], [8.63, 3.44, 1.37], [6.84, 7.51, 2.7], [6.33, 9.02, 7.64], [4.01, 9.23, 2.27], [8.75, 8.25, 8.88], [4.69, 0.22, 3.92]], "Si": [[9.63, 0.39, 0.3], [8.23, 8.87, 10.36], [7.34, 3.95, 0.48], [5.18, 3.77, 1.46], [2.77, 0.62, 0.63], [4.78, 10.67, 2.42], [3.73, 6.03, 0.89], [1.29, 5.29, 4.54], [1.18, 9.17, 0.22], [7.11, 5.88, 2.93]]}}, "density": {"method": "The volume that VASP's r²SCAN+rVV10 gave after the learned potential's quench.", "known_error": "It was 4% from the measured density (root mean square) in 45 oxide glasses and dense films.", "g_per_cm3": 8.35}, "thermal_conductivity": {"method": "Calculated by the harmonic theory of Allen and Feldman, in r²SCAN+rVV10 without spin, by our plane-wave PAW DFT code. That relaxed the cell's atoms again at its volume, to 0.003 eV/Å, and found its force constants by perturbation theory, at 500 eV and Γ. They were interpolated to 4×4×4 wavevectors, with the long-ranged forces of the Born charges. A mode's diffusivity sums its couplings to the others by the heat flux, and we gave that sum's delta function a Gaussian's standard deviation of 1.2 meV, which is four spacings of the lower half of the modes. The modes have Bose–Einstein statistics, and the structure is frozen at every temperature. Anharmonicity, the long free paths of sound waves, any electrons' heat and a film's interfaces are left out.", "known_error": "It usually reads low, and it failed its check on films. For about 55 bulk oxide glasses at room temperature, it gave a median 0.8 of the measured value, and 0.65 to 1.1 for eight in ten. About a quarter of those were measured as diffusivities, which we multiplied by our own heat capacities. For 19 oxide and nitride films the median was 0.8 too, but that range was 0.5 to 1.6, and it predicted the changes between one laboratory's films no better than assuming none. In–Zn and In–Ga–Zn oxides read 0.45 to 0.75, and no oxide of Hf or Zr could be checked. Other temperatures are nearly unchecked, and the cold values can be much lower still, as Si₃N₄'s was at 100 K.", "at_300_k_w_per_m_k": 0.695, "along_x_y_and_z_at_300_k_w_per_m_k": [0.76, 0.668, 0.658], "by_temperature_w_per_m_k": {"100 K": 0.347, "150 K": 0.469, "200 K": 0.565, "250 K": 0.639, "300 K": 0.695, "400 K": 0.77, "500 K": 0.814, "600 K": 0.842}}, "dielectric_response": {"method": "Perturbation theory in r²SCAN+rVV10 by our DFT code, on a shifted 2×2×2 mesh, with the ions' part from the harmonic modes at Γ. One soft mode can dominate that part in a cell.", "known_error": "These weren't themselves checked against measurements. In 356 oxide cells both constants were a median 2% above those of a method in VASP, whose static constant erred by about 25% against measured oxides. That one was 1.6 to 1.8 times too high for five of nine films with much La or Zr, and only 0.4 to 0.6 of the four highest measured constants, those of Nb₂O₅, SrTa₂O₆, LaLuO₃ and a bismuth borate.", "electronic_dielectric_constant": 5.23, "static_dielectric_constant": 21.4, "mean_born_charges_e": {"Hf": 4.81, "N": -3.06, "O": -2.54, "Si": 3.47}}, "run_times": ["r²SCAN+rVV10 relaxation, perturbation theory with a field and Allen–Feldman sums in our DFT code (104 atoms): 1,048 s on 16 vCPUs (AMD EPYC)."]}